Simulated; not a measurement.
{"formula": "MgRhPt2B", "space_group": "P4/mmm", "property": "electric field gradients and quadrupole couplings", "method": {"name": "r²SCAN", "program": "dft", "known_error": "In our tests on 74 crystals, 83 quadrupole couplings of various elements lay typically 10% from the measured ones, and within 25% four times in five, though small ones can be far off."}, "notes": ["The gradients are for atoms at rest. Vzz is the tensor's principal value of largest size. A coupling is the size of eQVzz/h, for the isotope's tabulated quadrupole moment Q (Stone, IAEA, INDC(NDS)-0833, 2021).", "Spin–orbit coupling is left out, which can move the gradients at and beside Pt. In our tests it moved some heavy elements' by next to nothing, and Bi's in Bi₂Se₃ by over half."], "caution": "Some of these results are doubtful; see the notes after them.", "values": {"sites": {"Mg": {"Vzz_1e21_V_per_m2": 0.18, "asymmetry": 0.0, "isotope": "25Mg", "quadrupole_coupling_size_MHz": 0.853, "highest_NQR_line_MHz": 0.256}, "Rh": {"Vzz_1e21_V_per_m2": 1.41, "asymmetry": 0.0}, "Pt": {"Vzz_1e21_V_per_m2": null}, "B": {"Vzz_1e21_V_per_m2": -0.1, "asymmetry": 0.0, "Vzz_axis": "along c (towards a neighbouring Rh)", "isotope": "11B", "quadrupole_coupling_size_MHz": 0.093, "highest_NQR_line_MHz": 0.047}}}, "structure": {"cell": {"a": 4.152, "c": 4.094}, "sites": [["Mg", "1a", 0, 0, 0], ["Rh", "1c", 0.5, 0.5, 0], ["Pt", "2e", 0, 0.5, 0.5], ["B", "1d", 0.5, 0.5, 0.5]], "relaxed_in": "r²SCAN", "starting_structure": "a calculated one from the Alexandria database"}, "ground_state": {"method": "r²SCAN", "program": "dft", "energy_above_hull_meV_per_atom": 74, "magnetic_order": "none"}, "notes_on_the_results": {"notes": ["In 10²¹ V/m², Vzz comes out as −12.6 (asymmetry 0.91) at Pt. That isn't given as a value, since this run lacks the harder PAW data that we use for that element.", "By Löwdin's projections, B's p orbital along the axis of Vzz holds 0.89 electrons, and the two across it 0.93 each on average. These counts move charge from anions to cations, so they compare only between sites with like neighbours, and to about 0.03 electron. In our tests an imbalance of under 0.2 electron followed the gradient poorly.", "At Mg and Rh, a coarser mesh of k-points may change the gradient by up to a quarter, or by 0.04 × 10²¹ V/m² where it is small.", "Where the asymmetry is near 1, Vzz's sign and axis say little."]}, "run_times": {"this_property": ["r²SCAN single point with electric field gradients, 2 runs (5 atoms): 19 s (2,560 k-points) and 35 s (5,488 k-points) on 4 vCPUs (AMD EPYC).", "r²SCAN single point (5 atoms, 1,152 k-points): 12 s on 4 vCPUs (Intel Xeon).", "Together these used 4.4 vCPU-minutes."]}}